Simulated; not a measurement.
{"subject": "Segregation of W to the coincidence interface of Rh(111) with Si-terminated 3C-SiC(111)", "series": ["Guests at the coincidence interface of Rh(111) with Si-terminated 3C-SiC(111), in which the guest changes", "W at the interfaces of Rh (fcc), in which the other material or the faces that meet changes"], "method": "Plane-wave PAW r²SCAN, at a cutoff of 450 eV, with no spin–orbit coupling, zero-point energy or entropy. The periodic cell has 156 sites and one guest for every 0.75 nm² of the interface, 9.3 Å from its images. Its size is fixed, and its second interface, whose atoms are held, is 15.2 Å away across the Rh. The learned potential PET-MAD proposed forms at the interface from 19 starts. r²SCAN relaxed 4 of those forms, mostly the likeliest to be lowest. The perfect crystal, in a cell of 108 sites, was searched likewise. The starts had the guest both on sites and in holes, and an atom that it replaces goes to the perfect crystal. A guest beside a vacancy wasn't tried, and a large one may lie lower there. Nor was it tried on the sites of the SiC or inside that, where it may lie lower. Relaxations ran to 0.015 eV/Å, looser than the program's default, on 6 k-points with a Gaussian smearing of 0.25 eV. Each energy is a single point on 33 k-points, at a smearing of 0.15 eV, with a search for lower electronic states, extrapolated to no smearing. In those the program solves a few k-points and interpolates to the rest, which isn't its default, and the search's trials take a coarser mesh. The other cells' meshes are about as dense. The other methods are such single points on r²SCAN's lowest structures, scaled to their own volume of Rh: PBEsol (390 eV, lengths × 0.9943) and RPBE (390 eV, lengths × 1.0142). Neighbours are an element's atoms up to 1.25 times as far as its nearest. A segregation energy is a form's energy less that of the guest's lowest form in the perfect crystal, so a negative one means that the interface binds it. Whether the guest would dissolve or precipitate isn't tested.", "known_errors": "In our tests on 6 cases at interfaces, twice the area moved the lowest segregation energy by 0.04 eV on average (8% of the mean size, and at most 0.11 eV), and the change in the work of separation by 0.07 eV on average (8% of the mean size, and at most 0.18 eV). Harder searches on other potentials found a form over 0.05 eV lower, in the bulk or at the interface, in none of 20 random cases, and on the faces in 4 of 20. None of those tests had a compound wire or SiO2. ", "lab_check": "Too few measurements could be compared to pass or fail our segregation energies at interfaces. Against the only one, a loosely measured enthalpy at Al's interface with Al₂O₃, r²SCAN bound the guest too weakly, by 57% of the measured size.", "clean_interface": {"method": "r²SCAN", "surface_cells_of_wire_and_partner": [4, 3], "angle_between_their_shortest_lattice_vectors_deg": 30.0, "wire_strain_percent": 0, "partner_principal_strains_percent": [0.7, 0.7], "wire_thickness_A": 15.2, "partner_thickness_A": 10.2, "wire_atoms_in_a_full_layer": 12, "wire_atoms_added_at_the_interface": 0, "wires_outer_layers": [{"atoms": 12, "spacing_from_the_partners_first_layer_A": 2.18}], "pairs_across_the_interface": {"Rh-C": {"shortest_A": 2.6, "within_2.62_A": {"pairs_per_nm2": 4.0, "mean_A": 2.6}}, "Rh-Si": {"shortest_A": 2.37, "within_3.04_A": {"pairs_per_nm2": 24.0, "mean_A": 2.56}}}, "work_of_separation_J_m2": 4.39, "work_of_parting_one_layer_within_the_wire_J_m2": 3.78, "found_by": "learned potentials' searches over translations and the number of the wire's atoms, with the lowest forms relaxed in r²SCAN. The orientation and termination were chosen, and the interface was kept sharp."}, "in_the_perfect_crystal": [{"form": "in place of Rh", "r²SCAN": {"site_without_the_guest": {"neighbours": "12 Rh at a mean 2.69 Å", "Voronoi_volume_A3": 13.7}, "guest_to_neighbours_A": {"Rh": [2.67, 2.67, 2.67, 2.67, 2.67, 2.67, 2.67, 2.67, 2.67, 2.67, 2.67, 2.67]}, "guest_Voronoi_volume_A3": 13.5, "largest_move_of_the_host_A": 0.03, "guest_Bader_charge_e": 1.19, "guest_Hirshfeld_moment_muB": 0.0}, "PBEsol": {"guest_Hirshfeld_moment_muB": 0.0}, "RPBE": {"guest_Hirshfeld_moment_muB": 0.0}}], "at_the_interface": [{"form": "in place of Rh, 3.3 Å from the plane", "such_places_per_nm2": 11.99, "r²SCAN": {"site_without_the_guest": {"neighbours": "12 Rh at a mean 2.69 Å", "Voronoi_volume_A3": 13.8}, "guest_to_neighbours_A": {"Rh": [2.63, 2.63, 2.65, 2.65, 2.67, 2.68, 2.68, 2.69, 2.69, 2.7, 2.71, 2.71]}, "guest_Voronoi_volume_A3": 13.5, "largest_move_of_the_host_A": 0.08, "guest_Bader_charge_e": 1.18, "guest_Hirshfeld_moment_muB": 0.0, "segregation_energy_eV": -0.07}, "PBEsol": {"guest_Hirshfeld_moment_muB": 0.0}, "RPBE": {"guest_Hirshfeld_moment_muB": 0.0}}, {"form": "in place of Rh, 3.3 Å from the plane (the tightest site)", "such_places_per_nm2": 4.0, "r²SCAN": {"site_without_the_guest": {"neighbours": "12 Rh at a mean 2.68 Å", "Voronoi_volume_A3": 13.6}, "guest_to_neighbours_A": {"Rh": [2.65, 2.65, 2.65, 2.66, 2.66, 2.66, 2.67, 2.67, 2.67, 2.7, 2.7, 2.7]}, "guest_Voronoi_volume_A3": 13.5, "largest_move_of_the_host_A": 0.04, "guest_Bader_charge_e": 1.18, "guest_Hirshfeld_moment_muB": 0.0, "segregation_energy_eV": -0.01}}, {"form": "in place of Rh, 1.0 Å from the plane", "such_places_per_nm2": 4.0, "r²SCAN": {"site_without_the_guest": {"neighbours": "1 C at a mean 2.60 Å, 9 Rh at a mean 2.72 Å and 3 Si at a mean 2.76 Å", "Voronoi_volume_A3": 14.1}, "guest_to_neighbours_A": {"Rh": [2.63, 2.63, 2.63, 2.64, 2.64, 2.64, 2.7, 2.7, 2.7], "C": [2.71], "Si": [2.91, 2.91, 2.91]}, "guest_Voronoi_volume_A3": 13.9, "largest_move_of_the_host_A": 0.08, "guest_Bader_charge_e": 1.12, "guest_Hirshfeld_moment_muB": 0.0, "segregation_energy_eV": 0.36}}, {"form": "in place of Rh, 1.1 Å from the plane (the roomiest site)", "such_places_per_nm2": 11.99, "r²SCAN": {"site_without_the_guest": {"neighbours": "1 Si at a mean 2.37 Å and 9 Rh at a mean 2.68 Å", "Voronoi_volume_A3": 14.1}, "guest_to_neighbours_A": {"Rh": [2.53, 2.54, 2.54, 2.63, 2.64, 2.64, 2.68, 2.69, 2.75], "Si": [2.64], "C": [3.43, 3.46, 3.93, 4.08]}, "guest_Voronoi_volume_A3": 14.0, "largest_move_of_the_host_A": 0.23, "guest_Bader_charge_e": 1.02, "guest_Hirshfeld_moment_muB": 0.0, "segregation_energy_eV": 1.26}}], "lowest_form": {"segregation_energy_eV": {"r²SCAN": -0.07, "PBEsol": -0.08, "RPBE": -0.07}, "agreement": "The methods agree on the sign. In r²SCAN, PBEsol and RPBE the interface binds the guest. They span 0.01 eV, or 12% of the largest."}, "cohesion": {"method": "The cell is parted between its two materials by 13 Å of vacuum, with a dipole correction, and relaxed. The change in the work of separation is the guest's energy on the faces less that in its lowest form at the interface (Rice and Wang's measure), so a positive one strengthens it and a negative one embrittles it. This is ideal brittle parting, with no plasticity, and it matters only as far as the guest gathers there. r²SCAN relaxed 2 of the potential's forms on the faces. The two materials stay joined at the cell's second interface.", "lab_check": "This sort missed its lab check, of the sign of a guest's effect on adhesion. With the guest in the lowest form that counted on either face, r²SCAN (in some cases r²SCAN+rVV10) had the right sign in 12 of 13 cases where it lowers a measured adhesion, and in 6 of 11 where it raises one (3 of 11 before we found values on oxides' faces unsound, and stopped counting them). With the guest kept on the wire's face those were 9 of 13 and 9 of 11. Most of the measurements are loose, and a bare face can be far more reactive than a real one.", "doubts": ["Some of these results are doubtful; see the notes after them."], "with_the_guest_on_the_face_of_the_wire": {"form": "in place of Rh, 2.1 Å beneath the outermost plane of the face of Rh", "r²SCAN": {"site_without_the_guest": {"neighbours": "12 Rh at a mean 2.68 Å", "Voronoi_volume_A3": 13.5}, "guest_to_neighbours_A": {"Rh": [2.6, 2.6, 2.6, 2.66, 2.66, 2.66, 2.66, 2.66, 2.66, 2.72, 2.73, 2.73]}, "guest_Voronoi_volume_A3": 13.3, "largest_move_of_the_host_A": 0.03, "guest_Bader_charge_e": 1.24, "guest_Hirshfeld_moment_muB": 0.03, "change_in_work_function_eV": -0.05, "segregation_energy_eV": -0.37}, "PBEsol": {"guest_Hirshfeld_moment_muB": 0.0}, "RPBE": {"guest_Hirshfeld_moment_muB": 0.0}, "change_in_work_of_separation_eV_per_guest": {"r²SCAN": -0.3, "PBEsol": -0.28, "RPBE": -0.28}, "at_this_coverage": {"r²SCAN": {"J_m2": -0.06, "percent_of_the_clean_work": -1.5}}, "agreement": "The methods agree on the sign. In r²SCAN, PBEsol and RPBE it lowers the work of separation of the interface. They span 0.02 eV, or 7% of the largest."}, "with_the_guest_on_the_face_of_the_other_material": {"form": "added, 1.7 Å beyond the outermost plane of the face of SiC", "r²SCAN": {"guest_to_neighbours_A": {"C": [2.41], "Si": [2.47, 2.47, 2.47]}, "largest_move_of_the_host_A": 0.1, "guest_Bader_charge_e": 0.14, "guest_Hirshfeld_moment_muB": 2.42, "change_in_work_function_eV": -0.49, "segregation_energy_eV": 3.43}, "PBEsol": {"guest_Hirshfeld_moment_muB": 1.99}, "RPBE": {"guest_Hirshfeld_moment_muB": 2.35}, "change_in_work_of_separation_eV_per_guest": {"r²SCAN": 3.5, "PBEsol": 3.63}, "at_this_coverage": {"r²SCAN": {"J_m2": 0.75, "percent_of_the_clean_work": 17.0}}}, "notes_on_the_results": {"doubts": ["In r²SCAN, PBEsol and RPBE, on the faces, the cell without the guest is magnetic, and the guest can change its moments.", "The clean Rh parts more easily within itself, so this isn't where the joint would break, and its own atoms may also gain by staying on the other face."]}}, "structure": {"about": "The lowest form at the interface, relaxed in r²SCAN, in Å, from the guest outwards. The interface is normal to z.", "cell": [[8.062, 4.654, 0.0], [-8.062, 4.654, 0.0], [0.0, 0.0, 25.422]], "atoms": "W 0.00 0.00 0.00; Rh -0.02 1.53 2.13; Rh 2.63 -0.02 -0.05; Rh 1.30 -2.31 -0.06; Rh 1.30 2.30 -0.08; Rh 1.29 -0.77 2.21; Rh -1.41 -0.82 2.13; Rh 1.30 0.75 -2.22; Rh -1.37 2.31 -0.05; Rh -1.36 -2.31 -0.08; Rh -2.70 -0.03 -0.04; Rh -1.37 0.76 -2.21; Rh -0.04 -1.54 -2.23; Rh 2.66 1.56 2.13; Rh -0.03 -3.09 2.13; Rh -2.71 1.56 2.13; Rh 2.65 -1.57 -2.25; Rh -0.04 3.09 -2.24; Rh -2.73 -1.57 -2.24; Si 0.40 0.79 4.35; Rh 3.97 -0.80 2.13; Rh 1.28 3.88 2.12; Rh 3.99 2.33 -0.04; Rh 4.00 -2.34 -0.07; Rh 4.00 0.77 -2.22; Rh 2.65 3.10 -2.24; Rh 1.31 -3.89 -2.22; Rh 1.31 -0.79 -4.43; Rh -0.03 1.54 -4.43; Rh -4.05 0.77 -2.24; Rh -1.37 -0.78 -4.43; Rh -4.07 -0.79 2.32; Si -2.21 -0.77 4.36; Si 0.40 -2.38 4.34; C 1.33 -0.79 4.91; C -1.36 0.77 5.05; Rh 5.37 -0.01 -0.04; Rh -5.38 -0.01 -0.03; Si -2.29 2.27 4.35; Rh 2.67 1.55 -4.45; Si 3.17 -0.79 4.35; Rh -0.03 -3.13 -4.45; Rh -2.73 1.54 -4.45; C 1.32 2.31 5.04; C -1.37 -2.33 5.04; Si 3.08 2.27 4.34; Si 0.48 3.87 4.34; Rh 5.34 1.52 2.12; Rh 5.34 -1.55 -2.24; Rh -5.39 1.53 2.12; Rh 4.00 -0.78 -4.43; Rh 1.32 3.86 -4.43; Rh 2.65 -3.11 -4.43; Rh -4.06 -0.78 -4.43; C -4.06 -0.78 4.89; C 4.01 0.77 5.04; C 1.32 -3.89 5.04; Rh -0.03 -0.01 -6.63; Si -4.98 0.82 4.34; C -4.05 2.31 5.05; Si 1.32 -0.79 6.86; Si -1.37 0.77 6.91; Rh 6.68 -0.77 2.26; Rh 6.70 0.76 -2.24; Rh 5.35 1.54 -4.43; Rh 1.31 2.31 -6.61; Rh -1.37 -2.34 -6.61; Rh 2.66 -0.01 -6.64; Rh 1.31 -2.34 -6.64; Rh -1.37 2.31 -6.64; Rh -2.71 -0.01 -6.64; Si 5.77 0.81 4.34; Si 1.32 2.31 6.90; Si -1.37 -2.34 6.91; C -0.46 -0.79 7.51; C 2.21 0.75 7.51; C -0.48 2.33 7.51; Si -4.06 -0.79 6.86; Si 4.01 0.76 6.91; Rh 8.03 -0.02 -0.04; Si 1.32 -3.89 6.91; Rh 6.69 -0.79 -4.43; Rh 4.00 -2.34 -6.61; Rh 4.00 2.32 -6.64; C 2.21 -2.33 7.51; C -3.17 0.75 7.51; Si 4.01 -2.34 6.91; C 6.69 -0.78 4.89; C -0.48 -3.90 7.51; C -3.17 -2.33 7.51; Rh 5.34 -0.01 -6.64; Rh -5.40 -0.01 -6.64; Rh 1.31 0.78 -8.80; Rh -0.04 -1.57 -8.80; Rh -1.37 0.76 -8.86; C 4.91 -0.79 7.51; Rh -0.01 3.09 -8.80; Rh 2.67 -1.57 -8.80; Rh -2.70 -1.57 -8.80; Si -0.47 -0.79 9.40; C -5.84 -0.79 7.51; Si 6.69 -0.79 6.86; Si 2.21 0.76 9.40; Si -0.48 2.32 9.40; Rh 2.65 3.08 -8.80; Rh -4.06 0.78 -8.80; Rh 4.00 0.76 -8.87; Rh 1.32 -3.89 -8.87; Si 2.21 -2.33 9.40; Si -3.17 0.75 9.40; C 0.42 0.78 10.02; Si -0.48 -3.90 9.40; Si -3.17 -2.33 9.40; C -2.25 -0.79 10.02; C 0.41 -2.35 10.02; Rh 5.34 -1.57 -8.80; Rh 8.03 -0.01 -6.63; C 3.12 -0.79 10.02; C -2.27 2.30 10.02; Si 4.91 -0.79 9.40; C 3.10 2.30 10.01; C 0.44 3.87 10.01; Rh 1.32 -0.79 -10.95; Rh 6.69 0.78 -8.80; Si -5.84 -0.79 9.40; Rh -0.03 1.52 -11.02; Rh -1.38 -0.78 -11.02; C -4.96 0.77 10.02; Rh 2.68 1.54 -11.02; Rh -2.70 1.54 -11.02; Rh -0.01 -3.11 -11.02; C 5.79 0.78 10.01; Rh -4.06 -0.79 -10.95; Rh 3.99 -0.78 -11.02; Rh 1.31 3.88 -11.02; Si 0.42 0.76 11.92; Si 0.42 -2.34 11.92; Si -2.27 -0.79 11.92; Rh 5.34 1.52 -11.02; Si 3.10 -0.79 11.92; Si -2.27 2.32 11.92; Rh -5.41 1.52 -11.02; C 1.32 -0.79 12.41; Si 3.11 2.32 11.92; Si 0.42 3.86 11.92; C -1.37 0.76 12.54; C 1.32 2.31 12.56; C -1.37 -2.34 12.56; Rh 6.69 -0.79 -10.95; Si -4.95 0.76 11.92; C -4.06 -0.79 12.41; C 4.00 0.76 12.54; C 1.32 -3.89 12.54; Si 5.80 0.76 11.92; C 4.00 -2.34 12.56; C 6.69 -0.79 12.41"}, "run_times": ["relaxations with the learned potential PET-MAD, which propose the guest's sites, 3 runs (108 to 156 atoms): 104 to 232 s each on 16 vCPUs (AMD EPYC, Intel Xeon).", "r²SCAN relaxation, 10 runs (108 to 156 atoms): 100 to 831 s each on 8 vCPUs (AMD EPYC, Intel Xeon).", "r²SCAN single point, with a search for lower electronic states, in the DFT code, 3 runs (108 to 156 atoms): 33 to 193 s each on one H200.", "PBEsol stresses of the perfect crystal, for its lattice, in the DFT code (1 atoms): 6 s on 16 vCPUs (AMD EPYC).", "PBEsol single point, with a search for lower electronic states, in the DFT code (108 atoms): 112 s on 16 vCPUs (AMD EPYC).", "PBEsol single point, with a search for lower electronic states, in the DFT code, 3 runs (108 to 156 atoms): 22 to 37 s each on one H200.", "RPBE stresses of the perfect crystal, for its lattice, in the DFT code (1 atoms): 5 s on 16 vCPUs (AMD EPYC).", "RPBE single point, with a search for lower electronic states, in the DFT code (108 atoms): 244 s on 16 vCPUs (AMD EPYC).", "RPBE single point, with a search for lower electronic states, in the DFT code, 3 runs (108 to 156 atoms): 19 to 42 s each on one H200.", "r²SCAN single point, with a search for lower electronic states, in the DFT code, 5 runs (156 atoms): 659 to 1,278 s each on 16 vCPUs (AMD EPYC, Intel Xeon).", "PBEsol single point, with a search for lower electronic states, in the DFT code, 3 runs (156 to 157 atoms): 24 to 59 s each on one H100.", "RPBE single point, with a search for lower electronic states, in the DFT code, 3 runs (156 to 157 atoms): 26 to 71 s each on one H100.", "r²SCAN relaxation (156 atoms): 37 s on one H200.", "r²SCAN relaxation, 2 runs (156 to 157 atoms): 1,121 to 1,492 s each on 16 vCPUs (AMD EPYC, Intel Xeon).", "r²SCAN relaxation (156 atoms): 40 s on one H100.", "r²SCAN single point, with a search for lower electronic states, in the DFT code, 2 runs (156 to 157 atoms): 60 to 86 s each on one H100."]}